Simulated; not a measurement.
{"formula": "K3BiTa2O9", "space_group": "P-3m1", "property": "band gap", "method": {"name": "HSE06, without phonons or spin–orbit coupling, but for the values that name the coupling", "program": "dft", "known_error": "In our tests on 25 oxides of early transition metals to which it gave 2 to 4 eV, HSE06 missed the measured gap, mostly an edge of absorption, by 0.4 eV on average, and was usually too wide."}, "notes": ["HSE06's band edges were sought on its k-mesh, at points where the ground state's bands lie at or near their edges, and where its own levels pointed to a narrower gap. So a place that symmetry doesn't fix is usually taken from those bands, and is only rough.", "The change that spin–orbit coupling makes to the gap is from HSE06 made self-consistent with it.", "Coordinates of k are in the reciprocal axes of the conventional cell."], "values": {"band_gap_eV": 2.98, "gap_type": "indirect", "valence_top_at": "A", "conduction_bottom_at": "K", "least_direct_gap_eV": 3.31, "least_direct_gap_at": "near k = (0.38, 0.25, 0)", "band_gap_with_spin_orbit_eV": 3.02, "least_direct_gap_with_spin_orbit_eV": 3.35}, "structure": {"cell": {"a": 5.716, "c": 7.007}, "sites": [["K", "1a", 0, 0, 0], ["K", "2d", "1/3", "2/3", 0.3346], ["Bi", "1b", 0, 0, 0.5], ["Ta", "2d", "1/3", "2/3", 0.8386], ["O", "3e", 0.5, 0, 0], ["O", "6i", 0.171, 0.829, 0.674]], "relaxed_in": "r²SCAN", "starting_structure": "a calculated one from the Alexandria database"}, "ground_state": {"method": "r²SCAN", "program": "dft", "energy_above_hull_meV_per_atom": 22, "band_gap_eV": 1.94, "band_gap_with_spin_orbit_eV": 1.97, "magnetic_order": "none"}, "run_times": {"this_property": ["HSE06 single point with band energies, 2 runs (15 atoms): 12 s (18 k-points, bands at 1 k-point) and 42 s (4×4×4 k-mesh, bands at 4 k-points) on 16 vCPUs (Intel Xeon).", "HSE06+SOC single point with band energies (15 atoms, 18 k-points, bands at 1 k-point): 94 s on 16 vCPUs (Intel Xeon).", "Together these used 39 vCPU-minutes."]}}